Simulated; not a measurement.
{"defect": "B in place of Si", "passivant": "H", "place": "0.6 Å into the Si from interface 1, Si(001) under SiO₂", "stack": "SiO₂ on Si(001)", "series": ["H beside B on the Si site of Si in a stack of SiO₂ on Si(001), by its depth at interface 1, Si(001) under SiO₂"], "model": "The clean cell has 258 atoms and is 12.2 × 12.2 Å in the plane. It repeats 18 Å of Si and 12 Å of amorphous SiO₂, with no vacuum. In the plane the Si has r²SCAN's lattice constant (a = 5.444 Å). The film is one small, fully bonded network of about 2.3 g/cm³, which stands in for the glass. The channel's atoms with one, two and three bonds to O number 2, 6 and 2 at interface 1, and 4, 5 and 2 at interface 2. The cell is one of 48 networks that were annealed by switching bonds under a model of springs, with six H atoms on chosen sorts of site. The learned potential PET-MAD relaxed the lowest, and r²SCAN chose among eight for a low energy, a clean gap, a small field in the channel and a usual density. The cell was aged until 47 anneals and pushes with PET-MAD proposed nothing that r²SCAN put 0.01 eV lower. r²SCAN then relaxed its atoms and its period. A real interface has many local structures, and this is only one.", "method": "Plane-wave PAW DFT in our DFT code, with waves that fade out about a cutoff of 510 eV and end at 561, the one k-point (¼, ¼, ¼) and 0.01 eV of Gaussian smearing. The meta-GGA r²SCAN and the screened hybrid HSE06 each relaxed all the atoms, at a fixed lattice. The learned potential PET-MAD, which knows no charge, relaxed 46 starts of the bare defect and 80 with the passivant, and proposed their forms. Rough neutral single points, and then the relaxed states' orbitals, suggested which charges could be stable with the Fermi level between about -1.6 and 2.7 eV on HSE06's scale below. No charge past ±4 was tried, nor past ±2 in a cell that differs from the clean one only by an O atom or an added H. r²SCAN relaxed the likeliest forms, and any that were built by rule, with the charge +1, 0 or −1 when bare and +2, +1, 0, −1 or −2 with the passivant. In each charge that the bare defect or the passivated one held, it also relaxed any new form among the lowest two that another learned potential found from those forms and 32 or more distortions. For the bare and the passivated defect that search had two rounds, whose starts and forms are counted together, repeats included. The second had more and other distortions, and handed up to twice as many forms to r²SCAN. HSE06 relaxed the lowest of them, and further starts. Each charge's lowest state was then solved again with a free spin and a search for lower electronic states. A charge counts only if it stays at the defect, and its periodic images are removed by this study's own solution of Komsa and Pasquarello's model for layered dielectrics. The single points are only of the charges that HSE06 holds. So small a cell can't show a shallow level. A layer's band edges are calculated apart, in the same functional on a k-mesh, and lined up by the potential at its inner atoms. They are the bulk material's, and lack a thin layer's confinement, though a monolayer's are those of the lone sheet. A crystal's have r²SCAN's shift from spin–orbit coupling, which nothing else has, and a glass's lie in the tails of its bands. No energy has vibrations or temperature.", "known_errors": "Against 10 measured activation energies of H₂'s reaction with dangling bonds and of the H's loss, with zero-point terms, HSE06 was 0.35 eV off on average (16% of their size). That missed our marks, but beat predicting no change between like cases. The others' mean misses were: HISS 0.36 eV (17%), r²SCAN 0.39 eV (18%). At the Si and Ge of a channel, its barriers counted from H₂ in the gas were on average 0.33 eV too low (21%), and its energies to free an H atom 0.48 eV too high (18%). Some of the measured barriers count from H₂ dissolved in the oxide, which could move that first error by 0.1 eV (6%) either way. Those are all in Si, SiGe, SiC or SiO₂, and no other material's, passivant's or step's energy was checked. r²SCAN's anharmonic X–H stretches were on average 2.6% from 12 measured ones, some of them on free surfaces. That failed our check, as it did no better between like cases than predicting no change. Against 10 measured levels of dangling bonds at Si and SiC under SiO₂, HSE06 was 0.58 eV off on average (28% of the gap). That failed our check, as it did no better between like cases than predicting no change. On Si its +1/0 levels were on average 0.31 eV too low (28%), and its 0/−1 levels 0.13 eV too high (12%). On SiC those of a C adatom over a second-layer C, which may not be the measured centre, were 2.01 eV too high (62%). Against 46 measured levels of main-group defects in bulk crystals, placed in the middle of such stacks' channels, HSE06 gave a value for 43, and was 0.13 eV off on average (7% of the gap). That missed our marks, but beat predicting no change between like cases. Against 24 measured levels of transition metals placed likewise, HSE06 was 0.18 eV off on average (13% of the gap). That passed our check. Against 9 measured levels in insulators, which are less surely assigned, HSE06 gave a value for 7, and was 0.54 eV off on average (8% of the insulator's calculated gap), mostly too low. That missed our marks, but beat predicting no change between like cases. Against 36 measured valence offsets at insulators, HSE06 was 0.73 eV off on average (36% of their size), mostly too low. That missed our marks, but beat predicting no change between like cases. HSE06's isotropic hyperfine couplings were a median of 22% from 9 measured ones. That missed our marks, but beat predicting no change between like cases. This stack's HSE06 barrier for holes from Si into amorphous SiO₂, as a mean over its interfaces, is 0.74 eV (17%) under the median of 4 laboratories' measurements. This stack's HSE06 barrier for electrons from the valence edge of Si into amorphous SiO₂, as a mean over its interfaces, is 0.49 eV (12%) under the median of 2 laboratories' measurements. A 4×4 k-mesh moved r²SCAN's formation energies of seven defects by up to 0.03 eV (about 1%) in a stack on Si that is 12 Å wide, and a Si vacancy's by 0.18 eV (about 5%) in one of 11 Å. The search for forms had one round unless the method says two, and it can miss a lower one, above all in a glass. After one round, a harder search put some charge over 0.1 eV lower in r²SCAN in 18 of 70 random defects, by 0.55 eV on average (19% of those formation energies) and up to 1.3. After two, a third round did so in 8 of 50 others, by 0.47 eV on average (23% of those formation energies) and up to 1.0. A state with fewer than two unpaired electrons had our DFT code's light search for lower electronic states, and its standard one lowered none of 180 such states. In 139 defects, VASP's r²SCAN levels on the same structures differed by 0.02 eV on average (0.8% of the first layer's HSE06 gap). In 73 cases drawn at random, a wider search from another seed found a passivated form over 0.1 eV lower in r²SCAN for 21, by up to 3.44 eV (74% of its binding energy). In 69 cases, VASP's r²SCAN binding energy on the same structures differed by 0.03 eV on average (0.5%).", "notes": ["The lone interstitial: In HSE06's charge +1 it brings the new bonds Si79–H259 and Si81–H259. In HSE06's charge −1 it brings the new bond Si79–H259.", "At a level outside the gap of Si, one of the two charges would in time give its carrier to those bands. It stays at the defect here, since this thin cell's gap is wider or its own atoms hold it.", "The interstitial H that some binding energies count from isn't at the named place in every charge. In HSE06 its charge −1 lies 8.9 Å into the Si."], "conventions": "Edges, levels and orbitals count from each functional's own valence edge of Si, where that layer comes nearest to the bare defect, though a lone interstitial inside that layer counts from the edge at its own place. A built-in field makes that edge vary with depth, which moves any energy that changes the charge. A binding energy is what it takes to remove the passivant, and a reaction energy is negative where passivation gives energy off. An energy at an edge or at mid-gap has the Fermi level there in Si, and each defect in its lowest held charge. Atoms keep their numbers in the clean stack, added ones follow those, and z runs across the layers. Each near atom is at its periodic image nearest the defect, so a bond may cross the cell's edge. An IAO charge is an atom's charge in our DFT code's intrinsic atomic orbitals.", "band_edges_eV": {"HSE06": {"Si": {"valence": 0.0, "conduction": 1.13}, "amorphous SiO₂": {"valence": -3.6, "conduction": 3.87}}, "HISS": {"Si": {"valence": 0.0, "conduction": 1.41}, "amorphous SiO₂": {"valence": -4.1, "conduction": 4.45}}, "TASK": {"Si": {"valence": 0.0, "conduction": 1.0}, "amorphous SiO₂": {"valence": -3.39, "conduction": 5.1}}, "r²SCAN": {"Si": {"valence": 0.0, "conduction": 0.76}, "amorphous SiO₂": {"valence": -3.01, "conduction": 3.35}}, "G₀W₀ from HSE06, in the bulk crystal, on HSE06's scale, with no like correction to the defect's levels": {"known_error": "G₀W₀'s edges aren't shown to be better than the hybrids'. It has no vertex terms or vibrations, its gap of Si is 1.41 eV, or 26% over the 1.12 measured at room temperature, and a start from r²SCAN made seven crystals' gaps 6 to 15% narrower.", "Si": {"valence": -0.55, "conduction": 0.86}}}, "binding_energy_eV": {"against a free H atom": {"with both in charge +1": {"HSE06": 2.03, "HISS": 2.13, "r²SCAN": 1.89}, "with both in charge 0": {"HSE06": 3.22, "HISS": 3.29, "r²SCAN": 3.23}, "with both in charge −1": {"HSE06": 0.6, "HISS": 0.5, "r²SCAN": 0.8}, "at the valence edge": {"HSE06": 3.22, "HISS": 3.29, "r²SCAN": 3.23}, "at mid-gap": {"HSE06": 3.22, "HISS": 3.29, "r²SCAN": 3.23}, "at the conduction edge": {"HSE06": 2.73, "HISS": 2.86, "r²SCAN": 2.87}}, "against interstitial H, as found at one place 7.1 Å into the Si": {"at the valence edge, where HSE06 gives that the charge +1": {"HSE06": 1.82, "r²SCAN": 1.94}, "at mid-gap, where HSE06 gives that the charge +1": {"HSE06": 2.38, "r²SCAN": 2.32}, "at the conduction edge, where HSE06 gives that the charge −1": {"HSE06": 1.79, "r²SCAN": 1.98}}}, "reaction_energy_at_mid-gap_eV": {"exchanging atoms with H₂ molecules": {"HSE06": -0.96, "HISS": -1.03, "r²SCAN": -0.9}}, "effect on the gap of Si": {"bare, it has a deep level in the gap; with the passivant, it is neutral across the gap": ["HSE06", "HISS", "TASK", "r²SCAN"]}, "lowest_held_charges_as_the_Fermi_level_rises_through_that_gap": {"bare": {"HSE06": ["0", "−1"], "HISS": ["0", "−1"], "TASK": ["0", "−1"], "r²SCAN": ["0", "−1"]}, "passivated": {"HSE06": ["0"], "HISS": ["0"], "TASK": ["0"], "r²SCAN": ["0"]}}, "charge_transition_levels_eV": {"bare": {"+1/0": {"HSE06": -0.4, "HISS": -0.37, "TASK": -0.64, "r²SCAN": -0.53}, "0/−1": {"HSE06": 0.64, "HISS": 0.98, "TASK": 0.42, "r²SCAN": 0.4}}, "passivated": {"+1/0": {"HSE06": -1.6, "HISS": -1.54, "TASK": -2.43, "r²SCAN": -1.87}, "0/−1, which are never the lowest together in HSE06": {"HSE06": 3.26, "HISS": 3.77, "TASK": 3.21, "r²SCAN": 2.83}, "0/−2": {"HSE06": 2.15, "HISS": 2.54, "TASK": 2.05, "r²SCAN": 1.82}, "−1/−2, which are never the lowest together in HSE06": {"HSE06": 1.04, "HISS": 1.3, "TASK": 0.89, "r²SCAN": 0.81}}}, "agreement_of_the_functionals": {"spread_of_the_binding_energy_at_mid-gap": "0.07 eV, or 2% of HSE06's binding energy", "all_give_the_reaction_with_the_elements_one_sign": true}, "bare_at_mid-gap_in_HSE06": [{"charge": "0", "net_spin_moment_mu_B": 1, "atoms": [{"atom": "B259", "bonds_angstrom": {"O189": 1.352, "O196": 1.352, "Si114": 2.043}, "bond_angles_degrees": [108.9, 119.4, 130.3], "iao_charge": 0.35}, {"atom": "Si119", "bonds_angstrom": {"Si109": 2.331, "Si110": 2.346, "Si129": 2.362}, "bond_angles_degrees": [103.7, 110.2, 121.9], "iao_charge": -0.12, "iao_charge_in_the_clean_stack": -0.18}], "new_bonds_angstrom": {"Si114–B259": 2.04, "O189–B259": 1.35, "O196–B259": 1.35}, "largest_move_of_a_host_atom_angstrom": {"within 5 Å": 0.38, "beyond": 0.11}, "hirshfeld_spins": {"Si119": 0.52}, "hyperfine_couplings_MHz": [{"atom": "Si119", "isotope": "Si-29", "isotropic": -204.3, "principal_values": [-338.5, -138.2, -136.1]}, {"atom": "Si98", "isotope": "Si-29", "isotropic": -39.8, "principal_values": [-49.3, -35.7, -34.3]}, {"atom": "Si99", "isotope": "Si-29", "isotropic": -32.6, "principal_values": [-42.9, -28.0, -26.9]}, {"atom": "Si129", "isotope": "Si-29", "isotropic": 18.2, "principal_values": [11.2, 21.1, 22.4]}], "localised_orbitals": [{"eV": 1.11, "spin": "down", "filling": 0.0, "share_on_the_near_atoms": 0.49, "largest_shares": {"Si119": 0.38}}], "included_correction_for_periodic_images_eV": 0.0}], "passivated_in_HSE06": [{"charge": "+1", "net_spin_moment_mu_B": 1, "atoms": [{"atom": "B259", "bonds_angstrom": {"O196": 1.349, "O189": 1.357, "Si114": 2.05}, "bond_angles_degrees": [109.9, 118.9, 130.0], "iao_charge": 0.36}, {"atom": "H260", "bonds_angstrom": {"O202": 1.019}, "iao_charge": 0.39}, {"atom": "Si119", "bonds_angstrom": {"Si109": 2.338, "Si110": 2.346, "Si129": 2.348}, "bond_angles_degrees": [103.9, 111.1, 119.7], "iao_charge": -0.11, "iao_charge_in_the_clean_stack": -0.18}], "new_bonds_angstrom": {"Si114–B259": 2.05, "O189–B259": 1.36, "O196–B259": 1.35, "O202–H260": 1.02}, "largest_move_of_a_host_atom_angstrom": {"within 5 Å": 0.39, "beyond": 0.21}, "hirshfeld_spins": {"Si119": 0.51}, "hyperfine_couplings_MHz": [{"atom": "Si119", "isotope": "Si-29", "isotropic": -210.2, "principal_values": [-342.8, -145.0, -143.0]}, {"atom": "Si98", "isotope": "Si-29", "isotropic": -31.2, "principal_values": [-41.7, -26.5, -25.3]}, {"atom": "Si99", "isotope": "Si-29", "isotropic": -26.9, "principal_values": [-38.1, -21.7, -20.8]}, {"atom": "Si129", "isotope": "Si-29", "isotropic": 21.1, "principal_values": [12.7, 24.2, 26.5]}], "localised_orbitals": [{"eV": 0.6, "spin": "down", "filling": 0.0, "share_on_the_near_atoms": 0.57, "largest_shares": {"Si119": 0.39, "Si129": 0.06}}], "included_correction_for_periodic_images_eV": 0.09}, {"charge": "0", "net_spin_moment_mu_B": 0, "atoms": [{"atom": "B259", "bonds_angstrom": {"O196": 1.354, "O189": 1.355, "Si114": 2.037}, "bond_angles_degrees": [108.1, 119.3, 131.2], "iao_charge": 0.35}, {"atom": "H260", "bonds_angstrom": {"Si119": 1.485}, "iao_charge": -0.09}], "new_bonds_angstrom": {"Si114–B259": 2.04, "Si119–H260": 1.49, "O189–B259": 1.35, "O196–B259": 1.35}, "largest_move_of_a_host_atom_angstrom": {"within 5 Å": 0.46, "beyond": 0.15}, "included_correction_for_periodic_images_eV": 0.0, "near_atoms_angstrom": {"H260": [-0.84, -0.33, -0.53], "B259": [0.84, 0.33, 0.53], "O189": [0.17, 1.48, 0.79], "O196": [0.85, -0.65, 1.47], "Si114": [1.97, 0.61, -1.14], "Si119": [-1.99, -0.6, -1.42], "Si158": [-0.88, 1.99, 1.91], "O238": [-2.18, 1.05, 1.91], "Si166": [1.18, -2.07, 2.16], "O256": [0.74, -3.26, 1.17], "Si102": [1.2, 2.39, -2.57], "Si110": [-1.26, -2.41, -2.74], "Si109": [-2.41, 1.26, -2.79], "O225": [-0.15, 2.03, 3.32], "Si129": [-3.91, -0.72, -0.04], "O216": [-3.51, -1.2, 1.48], "Si125": [3.85, 1.36, 0.11], "O207": [2.78, -2.15, 2.41], "H132": [4.36, 0.17, 0.85]}}, {"charge": "−1", "net_spin_moment_mu_B": 1, "atoms": [{"atom": "B259", "bonds_angstrom": {"O189": 1.42, "O196": 1.426, "Si114": 2.111, "Si119": 2.31}, "bond_angles_degrees": [100.8, 105.0, 106.1, 112.4, 113.7, 117.4], "iao_charge": 0.15}, {"atom": "H260", "bonds_angstrom": {"Si113": 1.552}, "iao_charge": -0.08}], "new_bonds_angstrom": {"Si113–H260": 1.55, "Si114–B259": 2.11, "Si119–B259": 2.31, "O189–B259": 1.42, "O196–B259": 1.43}, "largest_move_of_a_host_atom_angstrom": {"within 5 Å": 0.24, "beyond": 0.07}, "hirshfeld_spins": {"Si103": 0.22, "H260": 0.13, "Si113": 0.1, "Si124": 0.08}, "hyperfine_couplings_MHz": [{"atom": "H260", "isotope": "H-1", "isotropic": 391.2, "principal_values": [389.6, 390.1, 393.8]}, {"atom": "Si103", "isotope": "Si-29", "isotropic": -237.8, "principal_values": [-307.0, -203.4, -202.9]}, {"atom": "Si104", "isotope": "Si-29", "isotropic": -100.0, "principal_values": [-122.1, -89.2, -88.7]}, {"atom": "Si124", "isotope": "Si-29", "isotropic": -50.8, "principal_values": [-75.5, -38.8, -38.1]}], "localised_orbitals": [{"eV": 0.32, "spin": "up", "filling": 1.0, "share_on_the_near_atoms": 0.39, "largest_shares": {"Si103": 0.13, "H260": 0.08, "Si113": 0.06, "Si124": 0.05}}, {"eV": 1.17, "spin": "down", "filling": 0.0, "share_on_the_near_atoms": 0.42, "largest_shares": {"Si103": 0.19, "H260": 0.13, "Si113": 0.08, "Si124": 0.07}}], "included_correction_for_periodic_images_eV": 0.07}, {"charge": "−2", "net_spin_moment_mu_B": 0, "atoms": [{"atom": "B259", "bonds_angstrom": {"O189": 1.421, "O196": 1.427, "Si114": 2.106, "Si119": 2.327}, "bond_angles_degrees": [101.5, 104.1, 105.9, 111.9, 113.7, 118.2], "iao_charge": 0.16}, {"atom": "H260", "bonds_angstrom": {"Si113": 1.567}, "iao_charge": -0.21}], "new_bonds_angstrom": {"Si113–H260": 1.57, "Si114–B259": 2.11, "Si119–B259": 2.33, "O189–B259": 1.42, "O196–B259": 1.43}, "largest_move_of_a_host_atom_angstrom": {"within 5 Å": 0.38, "beyond": 0.07}, "localised_orbitals": [{"eV": 1.03, "spin": "both", "filling": 1.0, "share_on_the_near_atoms": 0.41, "largest_shares": {"Si103": 0.21, "H260": 0.13, "Si113": 0.08, "Si104": 0.07}}], "included_correction_for_periodic_images_eV": 0.22}], "hydrogen's_vibrations_in_r²SCAN": {"charge": "0", "stretches_with_only_that_bond's_atoms_moving_per_cm": [{"bond": "Si119–H260", "length_angstrom": 1.487, "with_H": {"harmonic": 2182, "anharmonic_fundamental": 2107}, "with_D": {"harmonic": 1570, "anharmonic_fundamental": 1531}}], "harmonic_modes_of_its_H_with_all_other_atoms_held_per_cm": [524, 602, 2151], "their_zero_point_energy_eV": {"H": 0.203, "D": 0.144}}, "higher_forms_with_the_passivant": {"charge +1": {"r²SCAN": [{"eV_higher": 0.25, "net_spin_moment_mu_B": 1, "new_bonds_angstrom": {"Si114–B259": 2.03, "O189–B259": 1.47, "O189–H260": 0.98, "O196–B259": 1.33}}, {"eV_higher": 0.45, "net_spin_moment_mu_B": 1, "new_bonds_angstrom": {"Si114–B259": 2.03, "O189–B259": 1.33, "O196–B259": 1.53, "O196–H260": 0.99}}]}, "charge 0": {"r²SCAN": [{"eV_higher": 0.65, "net_spin_moment_mu_B": 0, "new_bonds_angstrom": {"Si114–H260": 1.53, "Si119–B259": 2.15, "O189–B259": 1.39, "O196–B259": 1.38, "B259–H260": 1.52}}, {"eV_higher": 0.84, "net_spin_moment_mu_B": 0, "new_bonds_angstrom": {"Si114–B259": 2.04, "Si119–H260": 1.51, "O189–B259": 1.36, "O196–B259": 1.36}}, {"eV_higher": 0.88, "net_spin_moment_mu_B": 0, "new_bonds_angstrom": {"Si114–O189": 1.65, "Si119–H260": 1.48, "Si158–B259": 2.0, "O189–B259": 1.35, "O196–B259": 1.35}, "broken_bonds_angstrom": {"Si158–O189": 2.84}}, {"eV_higher": 1.16, "net_spin_moment_mu_B": 0, "new_bonds_angstrom": {"Si114–B259": 2.04, "Si119–B259": 2.09, "O189–B259": 1.34, "O196–H260": 0.96}}, {"eV_higher": 1.59, "net_spin_moment_mu_B": 0, "new_bonds_angstrom": {"Si114–B259": 2.11, "Si119–B259": 2.22, "O189–B259": 1.61, "O189–H260": 0.97, "O196–B259": 1.41}}, {"eV_higher": 1.83, "net_spin_moment_mu_B": 0, "new_bonds_angstrom": {"Si114–B259": 2.11, "Si119–B259": 2.32, "O189–B259": 1.43, "O196–B259": 1.42, "O202–H260": 1.03}}, {"eV_higher": 1.93, "net_spin_moment_mu_B": 0, "new_bonds_angstrom": {"Si114–B259": 2.11, "Si119–B259": 2.29, "O189–B259": 1.44, "O196–B259": 1.43, "O238–H260": 1.06}}, {"eV_higher": 2.0, "net_spin_moment_mu_B": 0, "new_bonds_angstrom": {"Si113–H260": 1.61, "Si114–B259": 2.1, "Si119–B259": 2.3, "Si124–H260": 1.61, "O189–B259": 1.42, "O196–B259": 1.43}, "broken_bonds_angstrom": {"Si113–Si124": 3.12}}, {"eV_higher": 2.18, "net_spin_moment_mu_B": 0, "new_bonds_angstrom": {"Si114–B259": 2.11, "Si119–B259": 2.26, "O189–B259": 1.46, "O196–B259": 1.46, "O225–H260": 0.98}}]}, "charge −1": {"r²SCAN": [{"eV_higher": 0.22, "net_spin_moment_mu_B": 1, "new_bonds_angstrom": {"Si112–H260": 1.58, "Si114–B259": 2.1, "Si119–B259": 2.33, "O189–B259": 1.42, "O196–B259": 1.43}}]}, "charge −2": {"r²SCAN": [{"eV_higher": 0.19, "net_spin_moment_mu_B": 0, "new_bonds_angstrom": {"Si110–H260": 1.62, "Si114–B259": 2.12, "Si119–B259": 2.25, "O189–B259": 1.43, "O196–B259": 1.45}}, {"eV_higher": 0.24, "net_spin_moment_mu_B": 0, "new_bonds_angstrom": {"Si112–H260": 1.56, "Si114–B259": 2.1, "Si119–B259": 2.32, "O189–B259": 1.42, "O196–B259": 1.44}, "broken_bonds_angstrom": {"Si101–Si112": 2.88}}, {"eV_higher": 0.36, "net_spin_moment_mu_B": 0, "new_bonds_angstrom": {"Si114–B259": 2.11, "Si119–B259": 2.31, "Si123–H260": 1.62, "O189–B259": 1.43, "O196–B259": 1.43}}]}}, "charges_tried_and_not_held_with_the_passivant": {"HSE06": {"+2": "a hole lay in the stack's own filled states, wholly or in part"}, "r²SCAN": {"+2": "a hole lay in the stack's own filled states, wholly or in part"}}, "run_times": ["r²SCAN relaxation in our DFT code, 81 runs (258 to 259 atoms): 63 to 1,904 s each on 16 vCPUs (AMD EPYC, Intel Xeon, Intel Xeon 6975P-C, Intel Xeon Platinum 8259CL).", "search of the defect's forms with the learned potential PET-MAD, 6 runs (258 to 259 atoms): 283 to 1,020 s each on 16 vCPUs (AMD EPYC).", "r²SCAN single point with a search for lower states in our DFT code, 13 runs (258 to 259 atoms): 106 to 696 s each on 16 vCPUs (AMD EPYC, Intel Xeon).", "r²SCAN rough single points on the proposed forms in our DFT code, 15 runs (258 to 259 atoms): 17 to 188 s each on 16 vCPUs (AMD EPYC, AMD EPYC 9755, Intel Xeon, Intel Xeon 6975P-C).", "relaxations with a learned potential, and not DFT, 19 runs (258 to 259 atoms): 4 to 15 s each on one shared H100.", "HSE06 relaxation in our DFT code, 5 runs (258 to 259 atoms): 17 to 25 s each on one H100.", "HSE06 single point with a search for lower states in our DFT code, 4 runs (258 to 259 atoms): 34 to 40 s each on one H200.", "HSE06 relaxation in our DFT code, 6 runs (258 to 259 atoms): 463 to 2,060 s each on 16 vCPUs (AMD EPYC, Intel Xeon).", "HSE06 single point with a search for lower states in our DFT code, 3 runs (258 atoms): 623 to 1,022 s each on 32 vCPUs (AMD EPYC, Intel Xeon).", "HISS single point with a search for lower states in our DFT code, 3 runs (258 atoms): 595 to 744 s each on 32 vCPUs (AMD EPYC).", "HISS single point with a search for lower states in our DFT code (258 atoms): 60 s on one H200.", "TASK single point with a search for lower states in our DFT code, 4 runs (258 atoms): 103 to 229 s each on 16 vCPUs (AMD EPYC).", "r²SCAN relaxation in our DFT code, 2 runs (259 atoms): 14 to 15 s each on one H100.", "r²SCAN single point with a search for lower states in our DFT code (259 atoms): 14 s on one H100.", "HSE06 single point with a search for lower states in our DFT code, 5 runs (259 atoms): 36 to 52 s each on one H100.", "HISS single point with a search for lower states in our DFT code, 4 runs (259 atoms): 49 to 52 s each on one H100.", "TASK single point with a search for lower states in our DFT code, 4 runs (259 atoms): 12 to 15 s each on one H100.", "r²SCAN displacements of hydrogen in our DFT code (259 atoms): 290 s on 16 vCPUs (AMD EPYC).", "r²SCAN relaxation in our DFT code, 2 runs (259 atoms): 13 to 16 s each on one H200.", "HSE06 relaxation in our DFT code, 4 runs (259 atoms): 19 to 38 s each on one H200."]}